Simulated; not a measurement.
{"formula": "Mg5(BO3)3F", "space_group": "Pnma", "property": "point defect", "of": {"defect": "S on F's site"}, "method": {"name": "HSE06 supercell at one k-point, with the atoms held where r²SCAN left them after a search in PBEsol, and corrected for its size", "program": "VASP 6.6.1, with our DFT code for the band gap and the permittivities, and pydefect 0.10.1 for the correction", "known_error": "Only two deep acceptors' levels were checked, which were 0.06 and 0.13 eV deeper than measured."}, "notes": ["Charges from +3 to −1 were calculated, in a supercell of 144 atoms whose images lie 9.1 Å apart. There, at one mean-value k-point, away from Γ, VASP relaxed 16 defect structures with PBEsol, and then, with r²SCAN, the best at each charge that the defect held. A relaxation stops, often at its first step in the second functional, once it is predicted to gain under 4 meV more in the first or 8 meV in the second, and that gain is counted. One that runs out of steps may have up to 50 meV left. The size correction (after Kumagai and Oba) uses a static permittivity of 6.5 to 7.2 by axis.", "The remaining notes are on the crystal's structure and ground state.", "The gap in r²SCAN is typically 20 to 30% too narrow, by our tests."], "caution": "Some of these results are doubtful; see the notes after them.", "values": {"host_band_gap_eV": 7.27, "stable_charges": [3, 2, 1, 0, -1], "further_charges_may_be_stable": true, "transition_levels": [{"charges": "+3/+2", "above_valence_band_eV": 1.3, "below_conduction_band_eV": 5.96}, {"charges": "+2/+1", "above_valence_band_eV": 1.53, "below_conduction_band_eV": 5.74}, {"charges": "+1/0", "above_valence_band_eV": 2.54, "below_conduction_band_eV": 4.73}, {"charges": "0/-1", "above_valence_band_eV": 2.77, "below_conduction_band_eV": 4.5}]}, "structure": {"cell": {"a": 10.046, "b": 14.822, "c": 4.528}, "sites": [["Mg", "4c", 0.0808, 0.25, 0.0027], ["Mg", "8d", 0.1312, 0.0571, 0.4996], ["Mg", "8d", 0.1515, 0.6487, 0.4891], ["B", "4c", 0.2223, 0.25, 0.4538], ["B", "8d", 0.0743, 0.576, 0.0354], ["O", "4c", 0.2537, 0.25, 0.7486], ["O", "8d", 0.0079, 0.1352, 0.8112], ["O", "8d", 0.0542, 0.5546, 0.7431], ["O", "8d", 0.1845, 0.5455, 0.194], ["O", "8d", 0.2007, 0.171, 0.2975], ["F", "4c", 0.4427, 0.25, 0.1849]], "relaxed_in": "r²SCAN", "starting_structure": "a calculated one from the Materials Project"}, "ground_state": {"method": "r²SCAN", "program": "our DFT code", "energy_above_hull_meV_per_atom": 0, "magnetic_order": "none"}, "notes_on_the_results": {"notes": ["VASP then ran HSE06 on five of the defect's structures and on the perfect cell, with the atoms held. Those are the states that were stable in r²SCAN or might become so, and the hybrid hasn't tested any other charge. The valence-band top is the perfect cell's highest level, moved by r²SCAN's step from its k-point to the true top, and the gap of 7.3 eV is HSE06's by our DFT code.", "As the Fermi level rises through the gap, the defect's charge goes from +3 to +2, then +1, then 0, then −1. (+3/+2) lies 1.30 eV above the valence-band top and 5.96 eV below the conduction-band bottom. (+2/+1) lies 1.53 eV above the valence-band top and 5.74 eV below the conduction-band bottom. (+1/0) lies 2.54 eV above the valence-band top and 4.73 eV below the conduction-band bottom. (0/−1) lies 2.77 eV above the valence-band top and 4.50 eV below the conduction-band bottom.", "Counting from the valence-band top, the study from r²SCAN's energies, in the same gap, has (+3/+2) at 1.15 eV; (+2/+1) at 1.65 eV; (+1/0) at 2.29 eV; (0/−1) at 2.90 eV.", "At a charge of −1, it has 1 B at 2.03 Å and 3 Mg at 2.24 Å, where F had 3 Mg at 1.98 Å. At a charge of 0, with one unpaired electron and 71% of the atoms' spin on one S, it has 3 Mg at 2.25 to 2.32 Å and 1 B at 2.65 Å, where F had 3 Mg at 1.98 Å and 1 B at 2.53 Å. At a charge of +1, it has 1 O at 1.77 Å, where F had 3 Mg at 1.98 Å (of which 3 Mg are now 2.46 to 2.68 Å away), and lies 1.1 Å off the site, and one Mg atom has moved 1.3 Å away from the defect's site. At a charge of +2, with one unpaired electron and 61% of the atoms' spin on one S, it has 1 O at 1.66 Å, where F had 3 Mg at 1.98 Å (of which 3 Mg are now 2.51 to 3.02 Å away), and lies 1.3 Å off the site, and one Mg atom has moved 1.6 Å away from the defect's site. At a charge of +3, it has 2 O at 1.64 to 1.76 Å, where F had 3 Mg at 1.98 Å (of which 3 Mg are now 2.63 to 3.03 Å away), and lies 1.2 Å off the site, and one Mg atom has moved 1.4 Å away from the defect's site.", "At a charge of +3, HSE06 leaves a force of 0.9 eV/Å, net of any in the perfect cell, on an atom, so that state might gain up to some tenths of an eV by relaxing.", "No charge more positive than +3 was calculated, though it may reach one, so a level may be missing. Only the nearest neighbours are listed, so longer bonds may be left out.", "The charges +2 and 0 are stable by 0.11 eV at most, which is within this method's error, so they may not all be stable. HSE06 often makes so wide a gap too narrow, by a few tenths of an eV or, in the widest, by over 2 eV, so levels may lie further from one edge or both than is given, and one just inside the true gap may be missed."]}, "run_times": {"this_property": ["Our DFT code, r²SCAN single point (72 atoms, 16 k-points): 11 s on 16 vCPUs (AMD EPYC).", "Our DFT code, HSE06 single point with band energies (72 atoms, 8 k-points, bands at 1 k-point): 3.1 min on 32 vCPUs (AMD EPYC).", "Our DFT code, r²SCAN single point with band energies (72 atoms, 32 k-points, bands at 4 k-points): 20 s on 16 vCPUs (AMD EPYC).", "Our DFT code, r²SCAN DFPT Γ-point phonons, permittivity and Born charges with their ground state (72 atoms, 16 k-points, further k-points of its own for the field's response): 5.1 min on 16 vCPUs (AMD EPYC).", "pydefect, finite-size charge corrections, 21 runs: 2 to 4 s each on 4 vCPUs, summing to 70 s.", "Its runs, timed or not, include those on the perfect crystal, and the semilocal search for the defect's structures."]}}